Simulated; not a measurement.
{"formula": "La3UO7", "space_group": "Cmcm", "property": "refractive index and optical absorption", "method": {"name": "r²SCAN+U by independent particles, moved to HSE06's gap, without excitons, local fields, phonons or spin–orbit coupling", "program": "dft", "known_error": "We have no test on magnets, and in our tests on 54 other crystals with direct gaps over 1.2 eV, it missed the refractive index measured below the gap by 3% on average."}, "notes": ["Spin–orbit coupling, which is left out, splits a partly filled f shell, and may change the gap and this spectrum markedly.", "The onsets share the error of HSE06's gap. We have no test on such magnets, and in our tests on four magnetic dioxides of actinides HSE06 missed the measured gap by 0.3 eV on average.", "The remaining notes are on the crystal's structure and ground state.", "The ground state's moments on uranium are the spins alone, without the orbital moments that spin–orbit coupling brings. The real moments on uranium, and their order, may be quite different, or they may vanish.", "In our tests on UO₂, CeO₂ and CeF₃, the gap in r²SCAN+U was about 1 to 3 eV too narrow (against the measured gaps in Chen and Kaltsoyannis, J. Phys. Chem. C 126, 11426, 2022; Lukens et al., Chemical Science, 2023; and Itoh et al., Journal of Luminescence, 2009).", "With spin–orbit coupling a gap in r²SCAN+U is usually too narrow, so it needn't be nearer the real one than the gap without.", "r²SCAN+U can choose the wrong magnetic order, or give one to a crystal that really has none."], "caution": "The crystal's structure or ground state is in some doubt; see the notes after the results.", "values": {"refractive_index_at_long_wavelengths": 2.02, "electronic_permittivity": 4.07, "refractive_index_at_589_nm": 2.06, "refractive_index_at_589_nm_by_polarisation": {"along a": 2.08, "along b": 2.07, "along c": 2.03}, "birefringence_at_long_wavelengths": 0.051, "birefringence_at_589_nm": 0.053, "abbe_number": 36, "onset_of_direct_absorption_at_1_per_μm_eV": 4.42, "onset_above_band_gap_eV": 0.75, "onset_of_direct_absorption_at_10_per_μm_eV": 5.63, "direct_absorption_at_589_nm_per_μm": 0, "efficiency_of_an_ideal_solar_cell_0.5_μm_thick_by_direct_absorption_percent": 0.2}, "structure": {"cell": {"a": 7.88, "b": 11.267, "c": 8.058}, "sites": [["La", "4a", 0, 0, 0], ["La", "8g", 0.2345, 0.2639, 0.25], ["U", "4b", 0, 0.5, 0], ["O", "4c", 0, 0.1345, 0.25], ["O", "4c", 0, 0.4206, 0.25], ["O", "4c", 0, 0.8708, 0.25], ["O", "16h", 0.2028, 0.3773, 0.5281]], "relaxed_in": "r²SCAN+U (U = 1 eV on uranium)", "starting_structure": "a calculated one from the Alexandria database"}, "ground_state": {"method": "r²SCAN+U", "program": "dft", "energy_above_hull_meV_per_atom": 0, "magnetic_order": "ferromagnetic", "kind_of_order_is_decided_in_this_method": false}, "notes_on_the_results": {"notes": ["Every transition is moved up by 1.22 eV, which makes the least direct gap 3.67 eV, as in HSE06. That is also its band gap.", "The transition across r²SCAN+U's least direct gap, at Γ, is forbidden or nearly so: its Kane energy 2|p|²/m is under 0.01 eV. The first transition at that point whose mean Kane energy is 1 eV or more lies 2.54 eV higher.", "Direct absorption that is under 1 per μm, but can still matter in a thick piece, begins at the least direct gap of 3.67 eV.", "Some polarisation reaches 1 per μm at 3.80 eV, and at 5.08 eV all of them do, a spread of 1.28 eV. By axis, it is first reached at 4.95 eV along a, 4.40 eV along b and 3.80 eV along c. In between, the strongest absorption falls back to 0.23 per μm, at 4.04 eV.", "Up to 11 eV, the mean ε₂, smoothed by 0.1 eV, has peaks of 5.2 at 8.2 eV and 6.3 at 10.2 eV.", "In a magnet one shift for all transitions is crude, and those within an ion's own shell, which colour many such crystals, are missing. With uranium, spin–orbit coupling could lower the edge by anything from almost nothing to about 1.2 eV, and no value from this spectrum is corrected for that. If p, d or f levels of uranium form a band edge, spin–orbit coupling mixes them, which can brighten a weak or forbidden transition, though not one that parity forbids, and can shrink the spread between polarisations. r²SCAN+U misplaces the f levels of La and uranium, so the transitions from or to them are unreliable.", "The remaining notes are on the crystal's structure and ground state.", "The magnetic order is undecided, since the lowest states are too close to rank with confidence."]}, "run_times": {"this_property": ["HSE06 single point with band energies, 2 runs (22 atoms, 3×3×3 k-mesh, bands at 6 k-points, spin-polarised): 7.5 to 9.1 min each on 16 vCPUs (Intel Xeon).", "PBEsol+U single point, 2 runs (22 atoms, 8 k-points, spin-polarised): 25 to 26 s each on 4 vCPUs (Intel Xeon).", "PBEsol+U search for the lowest filling of the orbitals (22 atoms, 8 k-points, spin-polarised, light settings): 50 s on 4 vCPUs (Intel Xeon).", "r²SCAN+U single point with independent-particle optics, 2 runs (22 atoms, 128 k-points, spin-polarised): 70 s (1 k-point for the optics, 129 empty bands) and 14 min (169 empty bands, k·p interpolation between the k-points) on 16 vCPUs.", "Together these used 8.6 vCPU-hours."]}}